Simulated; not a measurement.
{"formula": "HfPdSb", "space_group": "Pnma", "property": "dilute substitutional solute", "of": {"solute": "La"}, "method": {"name": "r²SCAN supercell, relaxed in a fixed cell and corrected for its strain", "program": "dft", "known_error": "In pure non-magnetic metals, plain r²SCAN missed 22 measured heats of solution by 0.13 eV on average and up to 0.5, 32 changes of volume by 0.6 Å³ and up to 3.8, with transition metals' the worst, and 18 bindings with a vacancy by 0.07 eV and up to 0.2, and all three heats at saturation were 0.3 to 0.7 eV too high; no compound was checked."}, "notes": ["One atom of La took the place of one of Hf or Sb or Pd in a supercell of 48 atoms that repeats every 10.4 Å, and the atoms were relaxed in the fixed cell. Each of three unlike sites was calculated.", "The values leave out spin–orbit coupling."], "caution": "Some of these results are doubtful; see the notes after them.", "values": {"replaces": "Hf", "heat_of_solution_from_its_element_eV": -1.63, "chemical_potential_of_the_replaced_atom_for_that_heat_from_its_element_eV": -0.6, "heat_of_solution_at_saturation_eV": 0.8, "change_of_volume_Å3_per_solute_atom": 14.9}, "structure": {"cell": {"a": 6.642, "b": 4.393, "c": 7.951}, "sites": [["Hf", "4c", 0.0166, 0.25, 0.2078], ["Pd", "4c", 0.1662, 0.25, 0.5754], ["Sb", "4c", 0.2578, 0.25, 0.9]], "relaxed_in": "r²SCAN", "starting_structure": "a calculated one from the Materials Cloud three-dimensional crystals database, as copied in the data set Massive Atomic Diversity"}, "ground_state": {"method": "r²SCAN", "program": "dft", "energy_above_hull_meV_per_atom": 117, "magnetic_order": "none"}, "notes_on_the_results": {"notes": ["Its heat of solution on Hf is −1.63 eV, counted from double hcp La (space group P6_3/mmc), so dissolving it gives off heat. By these energies the host lies above a mixture of other phases, and so can't grow in equilibrium. The conditions that those would set stand in for its growth, with a chemical potential, counted from the element at 0 K, of −0.60 eV for Hf. The heat would be 2.32 eV on Sb and 2.47 eV on Pd. At saturation the heat on Hf is 0.80 eV, with chemical potentials, counted from the elements at 0 K, of −2.42 eV for La and −0.60 eV for Hf, in equilibrium with solid HfSb from the Materials Project and solid LaSb from the Materials Project. The higher the heat at saturation, the less dissolves. The host lies 117 meV per atom above its competing phases of other formulas, and is taken as level with them for the chemical potentials, which is a convention: setting them by the host and some of those phases could move a heat by many times that much.", "With the La on Hf, relaxing moves the nearest atoms: 5 Sb by 0.07 to 0.18 Å outwards; 6 Pd by 0.07 Å outwards on average; 2 Hf by 0.11 Å outwards on average. The La ends 0.03 Å off the site, and as nearest neighbours has 6 Sb at 3.08 to 3.47 Å, 6 Pd at 3.15 to 3.28 Å and 2 Hf at 3.50 Å. By the cell's stress and the host's bulk modulus, each atom of La would swell the crystal by 14.9 Å³, or 77% of a mean atom's volume. For the fixed cell's strain, 0.07 eV has been taken off its energy there. For a large misfit, larger cells changed the heats by up to 0.2 eV in our three tests, and may change them by more. One Hf lies 6.6 Å away, about as far as the supercell reaches, yet its bond to one Pd, which is 5.1 Å from the defect, goes from 3.09 to 2.95 Å. So the distortion may be that of the defect and its copies together, and a lone one's may differ. This state has no moments, and no run started with one on the solute.", "On Sb the La would change the volume by +11.9 Å³, ends 0.96 Å off the site, and has 4 Pd at 2.75 to 3.13 Å and 3 Hf at 2.85 to 2.92 Å.", "With the La on Pd, a check fails. Of the 25 atoms over 5.1 Å away, it moves 1 by more than the 0.5 Å that is allowed. The largest such move is Hf's 0.59 Å, so the supercell may be too small for it, or the crystal unstable. That bears only on a much dearer site's figure.", "No site between the atoms was calculated. Each cell was relaxed again after the La had been pushed 0.3 Å off its place, so that no symmetry could hold it. That gained no more than 0.02 eV. A lower form may still have been missed. Zero-point motion and the entropy of vibrations are left out."]}, "run_times": {"this_property": ["Choice of a supercell: 2 s on 16 vCPUs (AMD EPYC).", "r²SCAN single point, 9 runs: from 23 s (12 atoms, 768 k-points) to 7.2 min (48 atoms, 192 k-points) on 16 vCPUs, summing to 20 min.", "r²SCAN relaxation in a fixed cell, 9 runs (48 atoms, 16 k-points): from 31 s (4 steps) to 2.5 min (7 steps) on 16 vCPUs, summing to 12 min.", "Together these used 8.6 vCPU-hours.", "Its runs, timed or not, include those on the perfect crystal, but not any shared ones behind its elements' energies and its competing phases."]}}